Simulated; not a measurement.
{"formula": "C6H15BaO13P3", "space_group": "P-1", "property": "band gap", "method": {"name": "HSE06, without phonons or spin–orbit coupling, but for the values that name the coupling", "program": "dft", "known_error": "In our tests on crystals other than halides to which it gave 4 to 6 eV, HSE06 missed 14 measured band gaps by 0.4 eV on average, nearly always too narrow, and 28 edges of absorption by as much, either way."}, "notes": ["Coordinates of k are in the reciprocal axes of the conventional cell."], "values": {"band_gap_eV": 4.79, "gap_type": "direct", "valence_top_at": "zone-boundary point k = (0, 0.5, 0.5)", "conduction_bottom_at": "zone-boundary point k = (0, 0.5, 0.5)", "least_direct_gap_eV": 4.79, "band_gap_with_spin_orbit_eV": 4.79}, "structure": {"cell": {"a": 7.172, "b": 11.08, "c": 11.073, "alpha": 65.74, "beta": 74.04, "gamma": 73.32}, "sites": [["Ba", "2i", 0.147, 0.3574, 0.2654], ["H", "2i", 0.113, 0.8365, 0.463], ["H", "2i", 0.0923, 0.0685, 0.5227], ["H", "2i", 0.1261, 0.6642, 0.2165], ["H", "2i", 0.1543, 0.0226, 0.2162], ["H", "2i", 0.1674, 0.1928, 0.7897], ["H", "2i", 0.1855, 0.8527, 0.7334], ["H", "2i", 0.2108, 0.4513, 0.5163], ["H", "2i", 0.3078, 0.3529, 0.9181], ["H", "2i", 0.3013, 0.6228, 0.5379], ["H", "2i", 0.2506, 0.2975, 0.5422], ["H", "2i", 0.337, 0.4876, 0.662], ["H", "2i", 0.3507, 0.6284, 0.8425], ["H", "2i", 0.4461, 0.7813, 0.9723], ["H", "2i", 0.4862, 0.5028, 0.8141], ["H", "2i", 0.4853, 0.8434, 0.3911], ["C", "2i", 0.1465, 0.1216, 0.0042], ["C", "2i", 0.1962, 0.0116, 0.1188], ["C", "2i", 0.2047, 0.1074, 0.8789], ["C", "2i", 0.3019, 0.888, 0.1083], ["C", "2i", 0.3142, 0.9855, 0.8671], ["C", "2i", 0.3615, 0.8761, 0.9821], ["P", "2i", 0.0262, 0.2854, 0.012], ["P", "2i", 0.346, 0.7388, 0.2546], ["P", "2i", 0.4064, 0.9686, 0.7059], ["O", "2i", 0.0075, 0.1491, 0.4731], ["O", "2i", 0.0781, 0.6327, 0.1062], ["O", "2i", 0.0933, 0.7273, 0.8488], ["O", "2i", 0.1577, 0.6752, 0.2944], ["O", "2i", 0.2021, 0.3538, 0.9991], ["O", "2i", 0.2301, 0.3863, 0.4734], ["O", "2i", 0.2371, 0.5518, 0.609], ["O", "2i", 0.2405, 0.9335, 0.6656], ["O", "2i", 0.3462, 0.774, 0.3731], ["O", "2i", 0.4019, 0.1283, 0.2895], ["O", "2i", 0.4129, 0.1142, 0.5996], ["O", "2i", 0.4687, 0.3552, 0.785], ["O", "2i", 0.4884, 0.583, 0.8288]], "relaxed_in": "r²SCAN+rVV10", "starting_structure": "a measured one from the Crystallography Open Database"}, "ground_state": {"method": "r²SCAN+rVV10", "program": "dft", "energy_above_hull_meV_per_atom": 96, "band_gap_eV": 4.02, "magnetic_order": "none"}, "notes_on_the_results": {"notes": ["The valence bands are as high at the zone-boundary point k = (0, 0, 0.5), to within 0.01 eV.", "Spin–orbit coupling doesn't change the gap in r²SCAN on this structure, and so is taken not to change HSE06's."]}, "run_times": {"this_property": ["HSE06 single point with band energies (76 atoms, 8 k-points, bands at 4 k-points): 49 s on 32 vCPUs (AMD EPYC).", "r²SCAN single point, 2 runs (76 atoms): 11 s (12 k-points) and 29 s (60 k-points) on 16 vCPUs (AMD EPYC).", "r²SCAN single point with band energies, 2 runs (76 atoms, 12 k-points): 23 s (bands at 29 k-points) and 48 s (bands at 83 k-points) on 16 vCPUs (AMD EPYC).", "r²SCAN+SOC single point with band energies (76 atoms, 12 k-points, with a search for the band edges over many further k-points): 64 s on 16 vCPUs (AMD EPYC).", "Together these used 73 vCPU-minutes.", "Of these, the runs added for a study of the band edges with spin–orbit coupling (methods run: r²SCAN, r²SCAN+SOC) used 47 vCPU-minutes.", "A calculation may also rest on runs that weren't added for it."]}}